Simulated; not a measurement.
{"formula": "Sr4SbNTe", "space_group": "Cmcm", "property": "refractive index and optical absorption", "method": {"name": "r²SCAN+rVV10 by independent particles, moved to HSE06's gap, without excitons, local fields, phonons or spin–orbit coupling", "program": "dft", "known_error": "In our tests on 54 crystals with direct gaps over 1.2 eV, it missed the refractive index measured below the gap by 3% on average, while Abbe numbers were about a quarter too high, and absorption near the edge was often only half the measured."}, "notes": ["If p, d or f levels of Sb and Te form a band edge, spin–orbit coupling mixes them, which can brighten a weak or forbidden transition, though not one that parity forbids, and can shrink the spread between polarisations.", "The onsets share the error of HSE06's gap. In our tests on 150 semiconductors to which it gave 1 to 4 eV, HSE06 missed the measured gap by 0.3 eV on average, and was up to about 1 eV too narrow in ionic ones.", "Coordinates of k are in the reciprocal axes of the conventional cell.", "The remaining notes are on the crystal's structure and ground state.", "Without spin–orbit coupling, a narrow gap in r²SCAN+rVV10 of a compound of Sb, Te, Hg or Tl can be too wide as well as too narrow."], "caution": "Some of these results are doubtful; see the notes after them.", "structure": {"cell": {"a": 7.178, "b": 16.815, "c": 7.179}, "sites": [["Sr", "4c", 0, 0.0883, 0.25], ["Sr", "4c", 0, 0.4061, 0.25], ["Sr", "8d", 0.25, 0.25, 0], ["Sb", "4c", 0, 0.89, 0.25], ["N", "4c", 0, 0.253, 0.25], ["Te", "4c", 0, 0.6083, 0.25]], "relaxed_in": "r²SCAN+rVV10", "starting_structure": "a calculated one from the Alexandria database"}, "values": {"refractive_index_at_long_wavelengths": 2.56, "electronic_permittivity": 6.57, "refractive_index_at_589_nm": 3.0, "refractive_index_at_589_nm_by_polarisation": {"along a": 3.04, "along b": 2.87, "along c": 3.09}, "birefringence_at_long_wavelengths": 0.053, "birefringence_at_589_nm": 0.22, "abbe_number": null, "onset_of_direct_absorption_at_1_per_μm_eV": 1.98, "onset_above_band_gap_eV": 0.8, "onset_of_direct_absorption_at_10_per_μm_eV": 2.57, "direct_absorption_at_589_nm_per_μm": 3.8, "efficiency_of_an_ideal_solar_cell_0.5_μm_thick_by_direct_absorption_percent": 18.1}, "ground_state": {"method": "r²SCAN+rVV10", "program": "dft", "energy_above_hull_meV_per_atom": 26, "magnetic_order": "none"}, "notes_on_the_results": {"notes": ["Every transition is moved up by 0.52 eV, which makes the least direct gap 1.36 eV, as in HSE06. The band gap in HSE06 is 1.17 eV, and without phonons nothing is absorbed between the two.", "The transition across r²SCAN+rVV10's least direct gap, at the zone-boundary point k = (0, 1, 0), is weak: its Kane energy 2|p|²/m is 0.16 eV, as a mean over polarisations (0.21 along a, 0.00 along b and 0.27 along c). That is summed over the 2 transitions within about 0.03 eV of the lowest. The first transition at that point whose mean Kane energy is 1 eV or more lies 0.80 eV higher.", "Direct absorption that is under 1 per μm, but can still matter in a thick piece, begins at the least direct gap of 1.36 eV.", "Some polarisation reaches 1 per μm at 1.73 eV, and at 2.23 eV all of them do, a spread of 0.50 eV. By axis, it is first reached at 1.73 eV along a, 2.23 eV along b and 1.77 eV along c.", "Up to 8 eV, the mean ε₂, smoothed, has peaks of 8.2 at 3.8 eV and 7.9 at 4.8 eV.", "Light of 589 nm lies above the direct gap, so the index there is the real part of a complex one, which we haven't tested and which can change fast with the wavelength. The mean index rises by 0.2685 from 656 to 486 nm, for an Abbe number of 7.4, which doesn't count, since the crystal absorbs at or near those wavelengths.", "Sunlight (AM1.5G) offers 41.3 mA/cm² above the band gap of 1.17 eV, of which a film 500 nm thick on a mirror, with no reflection at its front, absorbs 22.8 by direct transitions. With only the radiative loss of a perfect absorber with that gap, a film's efficiency would be 18.1%.", "Spin–orbit coupling, which is left out, narrows the band gap by 0.07 eV, but hardly changes the least direct one."]}, "run_times": {"this_property": ["HSE06 single point (14 atoms, 36 k-points): 23 s on 16 vCPUs (AMD EPYC).", "r²SCAN+rVV10 single point with independent-particle optics, 2 runs (14 atoms, 90 k-points): 62 s (1 k-point for the optics, 63 empty bands) and 17 min (116 empty bands) on 4 vCPUs (AMD EPYC).", "Together these used 80 vCPU-minutes."]}}